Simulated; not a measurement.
{"formula": "MnV2O6", "space_group": "C2/m", "property": "refractive index and optical absorption", "method": {"name": "r²SCAN+U by independent particles, moved to HSE06's gap, without excitons, local fields, phonons or spin–orbit coupling", "program": "dft", "known_error": "We have no test on magnets, and in our tests on 54 other crystals with direct gaps over 1.2 eV, it missed the refractive index measured below the gap by 3% on average."}, "notes": ["In a magnet one shift for all transitions is crude, and those within an ion's own shell, which colour many such crystals, are missing.", "The onsets share the error of HSE06's gap. In our tests on 44 magnetic insulators of 3d metals, HSE06 missed the measured gap, mostly an edge of absorption, by 0.7 eV on average, and was usually too wide.", "Coordinates of k are in the reciprocal axes of the conventional cell.", "The remaining notes are on the crystal's structure and ground state.", "In our tests on oxides of divalent Mn or Ni, the gap in r²SCAN with a U was mostly too narrow, by up to 1.8 eV.", "r²SCAN+U can choose the wrong magnetic order, or give one to a crystal that really has none."], "caution": "The crystal's structure or ground state is in some doubt; see the notes after the results.", "structure": {"cell": {"a": 9.741, "b": 3.544, "c": 6.939, "beta": 101.26}, "sites": [["Mn", "2a", 0, 0, 0], ["V", "4i", 0.2417, 0, 0.6833], ["O", "4i", 0.0914, 0, 0.7549], ["O", "4i", 0.2379, 0, 0.392], ["O", "4i", 0.3721, 0, 0.8828]], "relaxed_in": "r²SCAN+U (U = 1.7 eV on Mn and 1 eV on V)", "starting_structure": "a calculated one from the Materials Project"}, "values": {"refractive_index_at_long_wavelengths": 2.23, "electronic_permittivity": 4.98, "refractive_index_at_589_nm": 2.4, "refractive_index_at_589_nm_by_polarisation": {"along b": 2.28, "at 26° from c": 2.31, "at 37° from a": 2.6}, "birefringence_at_long_wavelengths": 0.23, "birefringence_at_589_nm": 0.323, "abbe_number": null, "onset_of_direct_absorption_at_1_per_μm_eV": 2.6, "onset_above_band_gap_eV": 0.04, "onset_of_direct_absorption_at_10_per_μm_eV": 3.36, "direct_absorption_at_589_nm_per_μm": 0, "efficiency_of_an_ideal_solar_cell_0.5_μm_thick_by_direct_absorption_percent": 10.5}, "ground_state": {"method": "r²SCAN+U", "program": "dft", "energy_above_hull_meV_per_atom": 0, "magnetic_order": "ferromagnetic", "kind_of_order_is_decided_in_this_method": false}, "notes_on_the_results": {"notes": ["Every transition is moved up by 0.95 eV, which makes the least direct gap 2.58 eV, as in HSE06. That is also its band gap, to within 0.02 eV.", "The transition across r²SCAN+U's least direct gap, at the zone-boundary point k = (0.5, 0.5, 0), is forbidden or nearly so: its Kane energy 2|p|²/m is under 0.01 eV. The first transition at that point whose mean Kane energy is 1 eV or more lies 2.66 eV higher.", "The polarisations' onsets lie close together: their spread, from where one reaches 1 per μm to where all do, is 0.08 eV.", "Up to 10 eV, the mean ε₂, smoothed by 0.1 eV, has peaks of 1.5 at 2.8 eV, 5.6 at 3.5 eV and 6.7 at 6.7 eV.", "The mean index rises by 0.2580 from 656 to 486 nm, for an Abbe number of 5.4, which doesn't count, since the crystal absorbs at or near those wavelengths.", "The mean indices, the absorption, its onsets and the efficiency are from n and k averaged over the three principal polarisations, whose permittivities are the eigenvalues of the complex tensor. The electronic permittivity is the mean of those eigenvalues in the static limit, and so needn't be the mean index squared.", "Sunlight (AM1.5G) offers 5.4 mA/cm² above the band gap of 2.57 eV, of which a film 500 nm thick on a mirror, with no reflection at its front, absorbs 5.0. With only the radiative loss of a perfect absorber with that gap, a film's efficiency would be 10.5%.", "The remaining notes are on the crystal's structure and ground state.", "The magnetic order is undecided, since the lowest states are too close to rank with confidence.", "The gap depends on the order: in r²SCAN+U and on the same k-points, another state, with opposed spins and no net moment, has a gap that is 0.11 eV wider."]}, "run_times": {"this_property": ["HSE06 single point with band energies (9 atoms, 60 k-points, bands at 3 k-points, spin-polarised): 21 s on 16 vCPUs (AMD EPYC).", "r²SCAN+U single point with independent-particle optics (9 atoms, 384 k-points, 83 bands, k·p interpolation between the k-points, spin-polarised): 39 s on 16 vCPUs (AMD EPYC).", "r²SCAN+U single point with independent-particle optics (9 atoms, 384 k-points, 1 k-point for the optics, 29 empty bands, spin-polarised): 27 s on 16 vCPUs (AMD EPYC).", "Together these used 23 vCPU-minutes."]}}